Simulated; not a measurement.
{"formula": "Ni3Ge", "space_group": "Pm-3m", "property": "dilute substitutional solute", "of": {"solute": "V"}, "method": {"name": "r²SCAN supercell, relaxed in a fixed cell and corrected for its strain", "program": "dft", "known_error": "In pure non-magnetic metals, plain r²SCAN missed 22 measured heats of solution by 0.13 eV on average and up to 0.5, 32 changes of volume by 0.6 Å³ and up to 3.8, with transition metals' the worst, and 18 bindings with a vacancy by 0.07 eV and up to 0.2, and all three heats at saturation were 0.3 to 0.7 eV too high; no compound was checked."}, "notes": ["One atom of V took the place of one of Ge or Ni in a supercell of 64 atoms that repeats every 10.0 Å, and the atoms were relaxed in the fixed cell. Each of two unlike sites was calculated.", "No site between the atoms was calculated. Each relaxation kept its starting symmetry, so a lower form with less would have been missed. Zero-point motion and the entropy of vibrations are left out."], "caution": "The crystal's structure or ground state is in some doubt; see the notes after the results.", "structure": {"cell": {"a": 3.533}, "sites": [["Ni", "3c", 0, 0.5, 0.5], ["Ge", "1a", 0, 0, 0]], "relaxed_in": "r²SCAN", "starting_structure": "a calculated one from the Materials Project"}, "values": {"replaces": "Ge", "heat_of_solution_from_its_element_eV": -0.81, "chemical_potential_of_the_replaced_atom_for_that_heat_from_its_element_eV": -0.98, "heat_of_solution_at_saturation_eV": 0.08, "change_of_volume_Å3_per_solute_atom": -0.8}, "ground_state": {"method": "r²SCAN", "program": "dft", "energy_above_hull_meV_per_atom": 0, "magnetic_order": "none"}, "notes_on_the_results": {"notes": ["Its heat of solution on Ge is −0.81 eV, counted from bcc V (space group Im-3m), so dissolving it gives off heat. That is for the growth of the host that favours the solute most, with a chemical potential, counted from the element at 0 K, of −0.98 eV for Ge, in equilibrium with elemental Ni. It would be 0.10 eV on Ni, in the growth that favours each. So those differences aren't site preferences. In a growth in which the host is poorest in Ge, the V prefers the site of Ge to that of Ni by 1.11 eV. In a growth in which the host is poorest in Ni, the V prefers the site of Ge to that of Ni by 0.33 eV. At saturation the heat on Ge is 0.08 eV, with chemical potentials, counted from the elements at 0 K, of −0.89 eV for V and −0.98 eV for Ge, in equilibrium with solid VNi₁₅Ge₄ from Alexandria. That heat depends on how stable solid VNi₁₅Ge₄ really is, for which only a predicted structure was used. The higher that is, the less dissolves.", "Relaxing moves the nearest atoms: 12 Ni by 0.02 Å inwards on average. By the cell's stress and the host's bulk modulus, each atom of V would shrink the crystal by 0.8 Å³, or 7% of a mean atom's volume. The V has next to no moment.", "The remaining notes are on the crystal's structure and ground state.", "Learned potentials relaxed some other structures of this formula and put them higher, and DFT didn't calculate them, so one may still be lower."]}, "run_times": {"this_property": ["Choice of a supercell: 2 s on 16 vCPUs (AMD EPYC).", "r²SCAN single point, 3 runs (4 atoms, 3,456 k-points): 6 to 10 s each on 4 vCPUs (AMD EPYC), summing to 23 s.", "r²SCAN single point, 4 runs (64 atoms): from 36 s (3×3×3 k-mesh, spin-polarised) to 4.7 min (6×6×6 k-mesh, spin-polarised) on 16 vCPUs (AMD EPYC), summing to 7.5 min.", "r²SCAN relaxation in a fixed cell, 7 runs (64 atoms, 3×3×3 k-mesh): from 18 s (4 steps) to 87 s (spin-polarised, 4 steps) on 16 vCPUs (AMD EPYC), summing to 5.2 min.", "Together these used 3.4 vCPU-hours.", "Its runs, timed or not, include those on the perfect crystal, but not any shared ones behind its elements' energies and its competing phases."]}}